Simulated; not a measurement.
{"formula": "Ba6RhPt2Au", "space_group": "R3", "property": "electric field gradients and quadrupole couplings", "method": {"name": "r²SCAN", "program": "dft", "known_error": "These runs use the DFT code's usual PAW data, as the ground state did."}, "notes": ["The gradients are for atoms at rest. Vzz is the tensor's principal value of largest size. A coupling is the size of eQVzz/h, for the isotope's tabulated quadrupole moment Q (Stone, IAEA, INDC(NDS)-0833, 2021). A site's number counts its element's sites in the structure's order.", "Spin–orbit coupling is left out, which can move the gradients at and beside Pt and Au. In our tests it moved some heavy elements' by next to nothing, and Bi's in Bi₂Se₃ by over half.", "The gradients are those of the magnetic state, whose order, uneven filling of the orbitals or slight distortion can give a site a gradient or an asymmetry that the structure's symmetry forbids. Where it makes a site's atoms differ, the largest is given. An NQR line leaves out the hyperfine field of that order, which would split it."], "caution": "The crystal's structure or ground state is in some doubt; see the notes after the results.", "structure": {"cell": {"a": 7.83, "c": 22.25}, "sites": [["Ba", "9b", 0.0008, 0.3376, 0], ["Ba", "9b", 0.034, 0.6828, 0.494], ["Rh", "3a", 0, 0, 0.742], ["Pt", "3a", 0, 0, 0.4151], ["Pt", "3a", 0, 0, 0.9207], ["Au", "3a", 0, 0, 0.2395]], "relaxed_in": "r²SCAN", "starting_structure": "a calculated one from the Alexandria database"}, "values": {"sites": {"Ba1": {"Vzz_1e21_V_per_m2": 6.62, "asymmetry": 0.71, "isotope": "137Ba", "quadrupole_coupling_size_MHz": 37.8, "highest_NQR_line_MHz": 20.4}, "Ba2": {"Vzz_1e21_V_per_m2": -6.68, "asymmetry": 0.77, "isotope": "137Ba", "quadrupole_coupling_size_MHz": 38.1, "highest_NQR_line_MHz": 20.9}, "Rh": {"Vzz_1e21_V_per_m2": -1.64, "asymmetry": 0.0}, "Pt1": {"Vzz_1e21_V_per_m2": -7.72, "asymmetry": 0.0}, "Pt2": {"Vzz_1e21_V_per_m2": -2.8, "asymmetry": 0.0}, "Au": {"Vzz_1e21_V_per_m2": -7.26, "asymmetry": 0.0, "Vzz_axis": "along c", "isotope": "197Au", "quadrupole_coupling_size_MHz": 96.0, "highest_NQR_line_MHz": 48.0}}}, "ground_state": {"method": "r²SCAN", "program": "dft", "energy_above_hull_meV_per_atom": 53, "magnetic_order": "ferromagnetic", "kind_of_order_is_decided_in_this_method": false}, "notes_on_the_results": {"notes": ["The gradient at Pt1 and Pt2 is what is left of large parts that cancel.", "The gradient at Au is less sure than the known error says. Those of linear gold(I) were 11 to 38% too small, and those of square-planar gold(III) up to 1.9 mm/s off, most of all where the measured one is near zero.", "At Ba1, Ba2, Rh, Pt1 and Pt2, a coarser mesh of k-points may change the gradient by up to a quarter, or by 0.04 × 10²¹ V/m² where it is small.", "We haven't compared a gradient at Pt1 and Pt2 with measurement, so the known error doesn't cover it.", "The remaining notes are on the crystal's structure and ground state.", "The magnetic order is undecided, since no order with opposed spins was tried. DFT often gives a metal weak moments that the real one lacks, so this one's may not be real."]}, "run_times": {"this_property": ["r²SCAN single point with electric field gradients (10 atoms, 11×11×11 k-mesh, spin-polarised): 9.7 min on 16 vCPUs (Intel Xeon).", "r²SCAN single point with electric field gradients on a coarser k-mesh as a check (10 atoms, 448 k-points, spin-polarised): 3.8 min on 16 vCPUs (Intel Xeon).", "Together these used 3.6 vCPU-hours."]}}